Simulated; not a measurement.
{"formula": "YNi5B2", "space_group": "Immm", "property": "orbital make-up of the electronic states", "method": {"name": "r²SCAN, with Löwdin's projections of the states", "program": "our DFT code", "known_error": "In our tests on 61 crystals, our DFT code and VASP agreed within 0.05 eV on a centre and 1 point on a share nine times in ten, but another choice of orbitals often changes a share by 10 to 60% of itself, and typically moves a centre by 0.1 eV, or by 0.3 for an early metal's d and 0.7 for a metal's p."}, "notes": ["Our DFT code projects the states on free atoms' orbitals, made orthogonal by Löwdin's method, and our own script averages over energy, so counts and shares are approximate.", "A shell's centre is the mean energy of the middle 80% of its filled states, over all its element's atoms, and its marks are the means around their 10% and 90% points. Its count includes its share of the bonds, so a formally empty shell has one too.", "Energies are from the Fermi level, and states are counted down to −12 eV, or −17 for Y 4d and B 2p. A shell may have gaps between its marks, so its centre is a mean and needn't be a level. Weight in a distant band can pull a mark far out, and the centre too.", "Densities of states are of both spins, and are converged to about 5%, except beside narrow peaks and in dips. Those at the Fermi level are averaged over about 0.1 eV, so beside a steep edge they take in its tail.", "The rest of the states lies in shells that aren't named, such as most elements' outer s, or in no orbital, as between the atoms. Most metals' empty p shells aren't projected on, so their neighbours' counts and shares take in part of that weight.", "The d shell of Y is wide enough to take in part of the neighbours' states, so its weight in the filled states and at the Fermi level can be too high."], "structure": {"cell": {"a": 3.451, "b": 6.102, "c": 8.371}, "sites": [["Y", "2a", 0, 0, 0], ["Ni", "2d", 0.5, 0, 0.5], ["Ni", "8l", 0, 0.1911, 0.3407], ["B", "4j", 0.5, 0, 0.2624]], "relaxed_in": "r²SCAN", "starting_structure": "a calculated one from the Alexandria database"}, "values": {"filled_shells": {"Y 4d": {"electrons_per_atom": 2.2, "centre_eV": -3.08, "lower_mark_eV": -7.3, "upper_mark_eV": -0.6}, "Ni 3d": {"electrons_per_atom": 8.8, "centre_eV": -2.24, "lower_mark_eV": -4.2, "upper_mark_eV": -0.9}, "B 2p": {"electrons_per_atom": 2.7, "centre_eV": -4.17, "lower_mark_eV": -6.1, "upper_mark_eV": -1.4}}, "states_at_the_fermi_level_per_eV_per_atom": 0.49, "mean_states_per_eV_per_atom_in_ranges_from_the_fermi_level": {"−1.5 to 0 eV": 1.32, "−0.3 to 0 eV": 0.61, "0 to 0.3 eV": 0.4, "0 to 1.5 eV": 0.49}, "shares_at_the_fermi_level_percent": {"Ni 3d": 60, "B 2p": 16, "Y 4d": 14, "the rest": 10}, "states_at_the_fermi_level_per_eV_per_atom_of_its_element": {"Y 4d": 0.56, "Ni 3d": 0.47, "B 2p": 0.31}}, "ground_state": {"method": "r²SCAN", "program": "our DFT code", "energy_above_hull_meV_per_atom": 19, "magnetic_order": "none"}, "notes_on_the_results": {"notes": ["Within 1.5 eV of the Fermi level the density of states, per eV and atom and averaged over about 0.1 eV, is highest (2.24) at −1.45 eV. Within 1.5 eV of the Fermi level it is lowest (0.37) at +0.25 eV."]}, "run_times": {"this_property": ["Our DFT code, r²SCAN single point with density of states (8 atoms, 12×12×12 k-mesh, 22×22×22 k-mesh for the density of states): 47 s on 16 vCPUs (AMD EPYC)."]}}